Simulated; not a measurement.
{"material": "amorphous Al₅₄Mg₄₆ oxynitride with 29% N", "family": "silicate glasses and oxynitrides", "design": {"base": "Al", "second": "Mg", "second_percent": 46, "third": null, "third_percent": 0, "fourth": null, "fourth_percent": 0, "nitrogen": 29}, "nominal_atomic_percent": {"Al": 25.6, "Mg": 21.81, "N": 15.25, "O": 37.34}, "method": "One cell of this glass, which learned potentials quenched from the melt and DFT then relaxed. One cell's values scatter about the glass's. Springs kept the hot anions from pairing. So fast a quench leaves more disorder than a real glass has, and the composition may really crystallise or unmix. VASP then calculated the cells in r²SCAN+rVV10 at one k-point, without spin. A cell counts as relaxed if no force is over 0.15 eV/Å. A learned potential proposes how the ions follow a strain or a field, and directions in which it slides are pinned. That can leave one cell's modulus a fifth too high. The moduli are Voigt's averages, an upper bound. Neighbours are counted within 1.32 times the cation's usual distance to its three nearest anions, and their means are over the cations. The mean bond length averages each kind of bond's median. The formation energy is from the elements' crystals and molecules, whose runs had their own cutoff and k-meshes, with no correction. The electrons' responses are plain r²SCAN's. The spectrum is of independent electrons on a finer mesh, with the empty bands raised by HSE06's shift. Tauc's line is fitted where α is 30,000 to 200,000 per cm, and no gap is given where it ends well below the cells' lowest transitions. The index is at 633 nm, from ε∞ in a finite field, with that spectrum's dispersion.", "check_against_measurements": {"summary": "Against measurements on dense films and bulk glasses of oxides and oxynitrides, this method's mean error, and its root-mean-square error in a change, were: density 1% low and 5% (45 cases); Young's modulus 18% low and 21% (29 cases); index 1% high and 3% (34 cases); dielectric constant κ 3% low and 37% (76 cases); Tauc gap 13% low and 23% (31 cases, and 1 with no value). Over amorphous materials of all sorts, they were 1% high and 2% for 50 bond lengths, and 1% high and 13% for 53 coordination numbers. No formation energy or thermal conductivity was compared.", "properties": {"density": {"bar": "met", "least_change_taken_as_resolved": "12%"}, "Young's modulus": {"bar": "missed, with an error in a change of 21% (23% among films), against a bar of 11% and 64% for predicting no change", "least_change_taken_as_resolved": "26%"}, "refractive index": {"bar": "missed, with an error in a change of 4.1% among films, against a bar of 3.5% and 19% for predicting no change", "least_change_taken_as_resolved": "7%"}, "dielectric constant κ": {"bar": "missed, with an error in a change of 37% (45% among films), against a bar of 15% and 90% for predicting no change", "least_change_taken_as_resolved": "45%"}, "Tauc gap": {"bar": "missed, with an error in a change of 23%, against a bar of 9% and 39% for predicting no change", "least_change_taken_as_resolved": "26%"}, "mean bond length": {"bar": "missed, with an error in a change of 2.7% among films, against a bar of 2% and 22% for predicting no change", "least_change_taken_as_resolved": "4%"}, "mean coordination number": {"bar": "missed, with an error in a change of 13% (15% among films), against a bar of 10% and 69% for predicting no change", "least_change_taken_as_resolved": "17%"}}}, "atoms_in_the_cell": {"Al": 25, "Mg": 22, "N": 15, "O": 37}, "density_g_per_cm3": 2.997, "youngs_modulus_gpa": 163.247, "mean_coordination": 4.511, "mean_bond_length_angstrom": 1.95, "formation_energy_ev_per_atom": -2.463, "bulk_modulus_gpa": 120.606, "shear_modulus_gpa": 64.048, "failures": [], "structure_from_the_learned_potential": {"cubic_cell_side_angstrom": 10.402, "positions_angstrom": {"Al": [[6.769, 5.84, 9.335], [4.873, 8.756, 6.784], [1.786, 1.395, 2.159], [9.414, 4.758, 10.331], [10.292, 1.498, 0.011], [2.064, 9.031, 8.025], [0.737, 8.304, 2.657], [8.041, 7.837, 1.026], [2.72, 2.587, 4.13], [9.768, 8.69, 5.724], [2.881, 4.883, 5.922], [10.374, 4.507, 2.618], [8.496, 2.813, 8.433], [7.023, 6.56, 6.05], [3.25, 1.074, 6.732], [10.086, 8.882, 9.815], [5.558, 8.831, 9.797], [2.988, 1.83, 9.232], [5.997, 0.979, 7.832], [1.405, 6.423, 0.013], [5.228, 4.764, 3.888], [7.559, 0.633, 0.18], [4.575, 5.973, 0.714], [8.396, 1.276, 5.873], [5.598, 10.166, 1.583]], "Mg": [[2.713, 6.636, 3.12], [7.806, 3.734, 4.551], [2.073, 3.689, 0.537], [0.355, 5.768, 5.197], [2.366, 8.081, 5.584], [0.134, 2.881, 5.076], [0.23, 0.609, 7.452], [7.829, 2.378, 2.278], [8.942, 6.948, 3.834], [3.523, 10.04, 3.829], [3.756, 4.381, 8.923], [7.126, 5.221, 1.784], [9.122, 6.442, 7.957], [9.599, 0.287, 2.997], [0.587, 3.841, 7.963], [4.799, 2.477, 2.072], [5.174, 3.663, 6.41], [5.827, 7.63, 3.51], [7.591, 8.779, 7.553], [2.423, 9.24, 0.7], [6.104, 10.18, 4.913], [5.783, 2.669, 10.028]], "N": [[5.785, 9.56, 8.149], [6.277, 1.426, 1.276], [1.186, 3.014, 2.988], [7.262, 1.634, 9.033], [9.054, 6.981, 5.904], [4.704, 6.06, 2.562], [9.493, 2.373, 6.945], [6.152, 8.151, 5.567], [6.998, 9.276, 0.539], [3.877, 3.834, 4.72], [3.411, 1.359, 2.929], [6.454, 5.017, 5.284], [4.484, 2.092, 7.849], [2.277, 0.422, 8.193], [8.633, 1.73, 4.124]], "O": [[3.018, 5.568, 10.353], [5.709, 4.689, 10.288], [2.333, 6.282, 5.048], [0.902, 8.956, 6.612], [5.376, 9.534, 3.194], [4.134, 10.17, 5.761], [4.3, 9.579, 0.465], [8.794, 4.116, 1.606], [0.344, 6.467, 3.203], [6.325, 3.716, 2.877], [9.841, 8.892, 3.916], [4.028, 5.048, 7.214], [9.752, 8.347, 1.1], [5.438, 7.086, 10.015], [8.041, 6.23, 0.191], [1.394, 8.295, 9.523], [2.048, 1.69, 5.55], [10.064, 0.163, 9.341], [6.63, 1.254, 6.156], [1.198, 4.318, 6.202], [3.338, 8.083, 7.296], [8.982, 8.189, 8.75], [9.861, 3.033, 9.655], [7.515, 7.089, 2.58], [9.029, 1.108, 1.187], [8.099, 4.536, 8.815], [1.036, 10.151, 2.08], [3.902, 2.758, 0.21], [9.531, 4.528, 4.225], [0.618, 5.019, 0.967], [2.313, 8.547, 3.724], [7.029, 6.684, 7.819], [1.593, 1.653, 0.415], [8.846, 10.023, 6.42], [0.171, 5.695, 9.1], [2.118, 3.345, 8.921], [1.911, 7.486, 1.424]]}}, "structure_relaxed_by_dft": {"cubic_cell_side_angstrom": 10.368, "positions_angstrom": {"Al": [[6.75, 5.828, 9.312], [4.869, 8.719, 6.758], [1.777, 1.394, 2.151], [9.385, 4.752, 10.295], [10.258, 1.499, 0.002], [2.062, 8.996, 8.0], [0.724, 8.269, 2.644], [8.011, 7.811, 1.032], [2.712, 2.575, 4.11], [9.732, 8.648, 5.7], [2.883, 4.862, 5.907], [10.339, 4.497, 2.61], [8.464, 2.81, 8.395], [7.009, 6.54, 6.037], [3.238, 1.074, 6.713], [10.054, 8.856, 9.788], [5.539, 8.802, 9.768], [2.956, 1.823, 9.218], [5.973, 0.979, 7.805], [1.4, 6.409, 0.001], [5.217, 4.75, 3.89], [7.534, 0.631, 0.178], [4.555, 5.954, 0.722], [8.372, 1.27, 5.85], [5.569, 10.152, 1.576]], "Mg": [[2.696, 6.608, 3.109], [7.776, 3.702, 4.538], [2.06, 3.691, 0.541], [0.365, 5.743, 5.184], [2.366, 8.059, 5.564], [0.15, 2.867, 5.061], [0.229, 0.591, 7.412], [7.803, 2.37, 2.26], [8.905, 6.875, 3.825], [3.517, 10.004, 3.82], [3.727, 4.353, 8.89], [7.088, 5.183, 1.76], [9.088, 6.427, 7.935], [9.539, 0.257, 2.969], [0.573, 3.844, 7.933], [4.791, 2.494, 2.068], [5.174, 3.652, 6.401], [5.801, 7.604, 3.501], [7.571, 8.761, 7.533], [2.404, 9.227, 0.707], [6.106, 10.156, 4.88], [5.757, 2.656, 9.985]], "N": [[5.769, 9.534, 8.125], [6.256, 1.433, 1.257], [1.186, 3.019, 2.97], [7.243, 1.621, 8.995], [9.018, 6.946, 5.89], [4.683, 6.036, 2.568], [9.463, 2.374, 6.907], [6.141, 8.126, 5.538], [6.972, 9.249, 0.547], [3.872, 3.81, 4.713], [3.409, 1.352, 2.909], [6.444, 4.996, 5.283], [4.464, 2.092, 7.841], [2.269, 0.418, 8.169], [8.584, 1.698, 4.095]], "O": [[3.007, 5.548, 10.321], [5.723, 4.675, 10.302], [2.338, 6.263, 5.033], [0.897, 8.921, 6.587], [5.363, 9.502, 3.178], [4.134, 10.141, 5.746], [4.275, 9.554, 0.456], [8.763, 4.099, 1.598], [0.351, 6.432, 3.193], [6.309, 3.7, 2.883], [9.795, 8.848, 3.898], [4.026, 5.038, 7.198], [9.724, 8.318, 1.105], [5.427, 7.06, 9.995], [8.036, 6.212, 0.187], [1.386, 8.257, 9.49], [2.03, 1.672, 5.525], [10.038, 0.163, 9.301], [6.608, 1.261, 6.135], [1.204, 4.296, 6.179], [3.335, 8.051, 7.274], [8.951, 8.167, 8.723], [9.82, 3.031, 9.619], [7.481, 7.05, 2.573], [9.002, 1.105, 1.176], [8.061, 4.529, 8.77], [1.018, 10.124, 2.07], [3.885, 2.773, 0.205], [9.493, 4.511, 4.217], [0.606, 5.014, 0.957], [2.299, 8.523, 3.707], [6.995, 6.679, 7.803], [1.594, 1.649, 0.404], [8.825, 9.99, 6.398], [0.18, 5.685, 9.059], [2.09, 3.335, 8.891], [1.909, 7.465, 1.417]]}}, "run_times": ["melt and quench on the learned potential PET-MAD-S 1.6 (with VASP's single points, to correct its pressure), 6 runs (97 to 99 atoms): 6,275 to 10,278 s each on 4 vCPUs (AMD EPYC).", "r²SCAN+rVV10 relaxation in VASP, 6 runs (97 to 99 atoms): 193 to 249 s each on 16 vCPUs (AMD EPYC, Intel Xeon).", "r²SCAN response to a field in VASP, 4 runs (97 to 99 atoms): 439 to 743 s each on 16 vCPUs (AMD EPYC, Intel Xeon).", "r²SCAN+rVV10 force constants in VASP, 4 runs (97 to 99 atoms): 367 to 680 s each on 16 vCPUs (AMD EPYC, Intel Xeon).", "r²SCAN+rVV10 elastic constants in VASP, 6 runs (97 to 99 atoms): 538 to 797 s each on 16 vCPUs (AMD EPYC, Intel Xeon).", "HSE06 levels in VASP, 4 runs (97 to 99 atoms): 114 to 140 s each on 16 vCPUs (AMD EPYC).", "r²SCAN optical spectrum in VASP, 4 runs (97 to 99 atoms): 273 to 536 s each on 16 vCPUs (AMD EPYC, Intel Xeon)."]}